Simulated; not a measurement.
{"formula": "NaInBr3", "space_group": "R3", "property": "refractive index and optical absorption", "method": {"name": "r²SCAN+rVV10 by independent particles, moved to HSE06's gap, without excitons, local fields, phonons or spin–orbit coupling", "program": "dft", "known_error": "In our tests on 54 crystals with direct gaps over 1.2 eV, it missed the refractive index measured below the gap by 3% on average, while Abbe numbers were about a quarter too high, and absorption near the edge was often only half the measured."}, "notes": ["The onsets share the error of HSE06's gap. In our tests on 31 oxides and halides of Zn, Cd, Ga, In, Ge, Sn or Sb, HSE06's gap was nearly always narrower than the measured one, by 0.55 eV on average.", "Coordinates of k are in the reciprocal axes of the conventional cell.", "The remaining notes are on the crystal's structure and ground state.", "The gap of a halide in r²SCAN+rVV10 is typically 25 to 35% too narrow, by our tests."], "structure": {"cell": {"a": 7.314, "c": 20.211}, "sites": [["Na", "3a", 0, 0, 0], ["Na", "3a", 0, 0, 0.4821], ["In", "3a", 0, 0, 0.1885], ["In", "3a", 0, 0, 0.6721], ["Br", "9b", 0.0032, 0.3086, 0.7447], ["Br", "9b", 0.035, 0.7271, 0.5887]], "relaxed_in": "r²SCAN+rVV10", "starting_structure": "a calculated one from the Alexandria database"}, "values": {"refractive_index_at_long_wavelengths": 1.98, "electronic_permittivity": 3.92, "refractive_index_at_589_nm": 2.13, "refractive_index_at_589_nm_by_polarisation": {"across c": 2.13, "along c": 2.14}, "birefringence_at_long_wavelengths": 0.003, "birefringence_at_589_nm": 0.015, "abbe_number": null, "onset_of_direct_absorption_at_1_per_μm_eV": 2.7, "onset_above_band_gap_eV": 0.21, "onset_of_direct_absorption_at_10_per_μm_eV": 2.71, "direct_absorption_at_589_nm_per_μm": 0, "efficiency_of_an_ideal_solar_cell_0.5_μm_thick_by_direct_absorption_percent": 6.8}, "ground_state": {"method": "r²SCAN+rVV10", "program": "dft", "energy_above_hull_meV_per_atom": 40, "magnetic_order": "none"}, "notes_on_the_results": {"notes": ["Every transition is moved up by 0.52 eV, which makes the least direct gap 2.70 eV, as in HSE06. The band gap in HSE06 is 2.49 eV, and without phonons nothing is absorbed between the two.", "The transition across r²SCAN+rVV10's least direct gap, at the zone-boundary point k = (0, 0, 1.5), is allowed: its Kane energy 2|p|²/m is 1.16 eV, as a mean over polarisations (0.00 across c and 3.5 along c).", "Up to 10 eV, the mean ε₂, smoothed by 0.1 eV, has peaks of 3.6 at 2.8 eV, 4.7 at 4.8 eV and 7.1 at 6.4 eV.", "The mean index rises by 0.3037 from 656 to 486 nm, for an Abbe number of 3.7, which doesn't count, since the crystal absorbs at or near those wavelengths.", "Sunlight (AM1.5G) offers 6.3 mA/cm² above the band gap of 2.49 eV, of which a film 500 nm thick on a mirror, with no reflection at its front, absorbs 3.4 by direct transitions. With only the radiative loss of a perfect absorber with that gap, a film's efficiency would be 6.8%.", "The remaining notes are on the crystal's structure and ground state.", "Another structure of this formula, one built by analogy with a form of KInBr₃, in space group P-3, lies 18 meV per atom below the crystal."]}, "run_times": {"this_property": ["HSE06 single point with band energies (10 atoms, 50 k-points, bands at 3 k-points): 36 s on 16 vCPUs (Intel Xeon).", "r²SCAN+rVV10 single point with independent-particle optics (10 atoms, 4×4×4 k-mesh, 98 bands, k·p interpolation between the k-points): 74 s on 4 vCPUs (Intel Xeon).", "r²SCAN+rVV10 single point with independent-particle optics (10 atoms, 4×4×4 k-mesh, 1 k-point for the optics, 20 empty bands): 77 s on 4 vCPUs (Intel Xeon).", "Together these used 20 vCPU-minutes."]}}